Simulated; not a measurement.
{"formula": "Pb3Se2Cl2", "space_group": "C2/m", "property": "refractive index and optical absorption", "method": {"name": "r²SCAN with spin–orbit coupling, by independent particles, with the shift that would give HSE06's gap without the coupling, and without excitons, local fields or phonons", "program": "dft", "known_error": "In our tests it missed 15 measured gaps of compounds of Tl, Pb or Bi by 0.4 eV on average, mostly too low, and eight refractive indices were 4% too high."}, "notes": ["Each transition is smeared by 0.1 eV, which limits how well an onset is placed.", "In our tests on five halides of Tl or Pb, HSE06's gap with the coupling was 0.4 to 1.0 eV narrower than the measured one.", "The remaining notes are on the crystal's structure and ground state.", "Without spin–orbit coupling, the gap in r²SCAN+rVV10 of a compound of Pb, Bi or Po can be far wider than the real one, as it is in PbTe and Bi₂Te₃.", "With spin–orbit coupling a gap in r²SCAN+rVV10 is usually too narrow, so it needn't be nearer the real one than the gap without."], "caution": "Some of these results are doubtful; see the notes after them.", "values": {"refractive_index_at_long_wavelengths": 3.05, "electronic_permittivity": 9.29, "refractive_index_at_589_nm": 3.95, "refractive_index_at_589_nm_by_polarisation": {"at 20° from c": 3.09, "at 16° from a": 4.22, "along b": 4.42}, "birefringence_at_long_wavelengths": 0.628, "birefringence_at_589_nm": 1.329, "abbe_number": null, "onset_of_direct_absorption_at_1_per_μm_eV": 1.33, "onset_above_band_gap_eV": 0.02, "onset_of_direct_absorption_at_10_per_μm_eV": 2.06, "direct_absorption_at_589_nm_per_μm": 14, "efficiency_of_an_ideal_solar_cell_0.5_μm_thick_by_direct_absorption_percent": 31.9}, "structure": {"cell": {"a": 14.287, "b": 4.344, "c": 6.885, "beta": 93.61}, "sites": [["Pb", "2a", 0, 0, 0], ["Pb", "4i", 0.2624, 0, 0.7446], ["Se", "4i", 0.3627, 0, 0.1171], ["Cl", "4i", 0.1064, 0, 0.3697]], "relaxed_in": "r²SCAN+rVV10", "starting_structure": "a calculated one from the Alexandria database"}, "ground_state": {"method": "r²SCAN+rVV10", "program": "dft", "energy_above_hull_meV_per_atom": 71, "magnetic_order": "none"}, "notes_on_the_results": {"notes": ["Every transition is moved up by 0.24 eV, which without the coupling would make the least direct gap 1.81 eV, as in HSE06. The coupling narrows r²SCAN's least direct gap by 0.49 eV, to 1.08 eV, which the shift makes 1.32 eV. It narrows r²SCAN's band gap by 0.49 eV, and the same change turns the 1.80 eV in HSE06 into 1.31 eV.", "Some polarisation reaches 1 per μm at 1.32 eV, and at 1.94 eV all of them do, a spread of 0.63 eV. The first polarisation lies along b and the last at 18° from c, 90° apart.", "Up to 8 eV, the mean ε₂, smoothed by 0.1 eV, has a peak of 13 at 3.5 eV.", "Light of 589 nm lies above the direct gap, so the index there is the real part of a complex one, which we haven't tested and which can change fast with the wavelength. The mean index rises by 0.1117 from 656 to 486 nm, for an Abbe number of 26.4, which doesn't count, since the crystal absorbs at or near those wavelengths.", "Sunlight (AM1.5G) offers 35.7 mA/cm² above the band gap of 1.31 eV, of which a film 500 nm thick on a mirror, with no reflection at its front, absorbs 34.3. With only the radiative loss of a perfect absorber with that gap, a film's efficiency would be 31.9%.", "Without the coupling, by the same functional and shift, absorption would reach 1 per μm at 1.88 eV, which is 0.08 eV above its band gap of 1.80 eV; the spread between polarisations would be 0.71 eV; at 589 nm the absorption would be 1.8 per μm and the index 3.37; a film's efficiency would be 23.1%.", "The remaining notes are on the crystal's structure and ground state.", "The crystal's relaxation moved far from the starting structure."]}, "run_times": {"this_property": ["r²SCAN single point, 2 runs (7 atoms): 12 s (48 k-points) and 27 s (200 k-points) on 4 vCPUs (Intel Xeon).", "r²SCAN single point with band energies, 4 runs (7 atoms, 48 k-points): from 5 s to 14 s (both of those: bands at 44 k-points) on 4 vCPUs, summing to 40 s.", "HSE06 single point with band energies (7 atoms, 48 k-points, bands at 5 k-points): 31 s on 16 vCPUs (Intel Xeon Platinum 8375C).", "r²SCAN+SOC single point with band energies (7 atoms, 48 k-points, with a search for the band edges over many further k-points): 9 s on 16 vCPUs (Intel Xeon).", "r²SCAN+SOC single point with independent-particle optics (7 atoms, 80 k-points, 2,160-point k-mesh for the optics, 164 bands): 9.0 min on 16 vCPUs (Intel Xeon).", "r²SCAN single point with independent-particle optics (7 atoms, 80 k-points, 2,160-point k-mesh for the optics, 82 bands): 59 s on 16 vCPUs (Intel Xeon).", "r²SCAN single point with independent-particle optics (7 atoms, 80 k-points, 82 bands, k·p interpolation between the k-points): 28 s on 4 vCPUs (AMD EPYC).", "Together these used 3.0 vCPU-hours."]}}